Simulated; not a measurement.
{"formula": "Na3Au2Sn4", "space_group": "C2/m", "property": "relaxed structure and formation energy", "method": {"name": "r²SCAN", "program": "dft", "known_error": "On alloys and other crystals with few anions or none in our tests, it missed measured formation enthalpies by 0.05 eV per atom and volumes by 1.5% on average. Its competing phases and elements may have used any of our builds. Put on one zero, their energies agreed within 0.13 meV per atom in nine of ten, but about one magnetic run in fifty ended in another state."}, "notes": ["A learned potential took the relaxation's first steps, and DFT finished it. No distortion of lower symmetry was looked for, except any that an order of spins or orbitals brings, so the crystal may be unstable against one.", "The values with spin–orbit coupling rest on a further run, with no atom moved. All the others leave it out.", "The hull is built from a list of measured and predicted phases of these elements, in the same method. Most of those were relaxed by a learned potential and then loosely by DFT, which in a few left the potential's cell as it was.", "In our tests the cohesive energies of 22 transition metals missed by 0.4 eV per atom on average, and a compound carries its elements' errors in proportion.", "The states at the Fermi level are averaged over about 0.1 eV.", "A label such as Na1 counts that element's sites, in the structure's order.", "The formation energy is relative to bcc Na, fcc Au and grey Sn.", "Our list of phases has no other structure of this formula, so none was compared.", "r²SCAN puts grey tin, the reference for Sn, about 0.1 eV per atom too far below white tin, the metal (against the real difference in Mehl et al., arXiv:2010.07168). So a metal's formation energy can be about 0.1 eV too high for each Sn atom, as our fit to measured intermetallics also finds, with a wide scatter. That changes its energy above the hull only where elemental Sn is a competing phase."], "values": {"formation_energy_eV_per_atom": -0.34, "energy_above_hull_meV_per_atom": 0, "cohesive_energy_eV_per_atom": 2.91, "band_gap_eV": 0.0, "states_at_fermi_level_per_eV_per_atom": 0.2, "unenhanced_sommerfeld_coefficient_mJ_per_K2_per_mol_of_atoms": 0.46, "density_g_per_cm3": 6.94, "volume_Å3_per_atom": 24.93, "magnetic_order": "none", "formation_energy_with_spin_orbit_eV_per_atom": -0.34, "band_gap_with_spin_orbit_eV": 0.0, "states_at_fermi_level_with_spin_orbit_per_eV_per_atom": 0.2, "dimensions_of_bonding": 3, "is_polar": false, "nearest_neighbours_Å": {"Au–Sn": 2.73, "Na–Au": 3.06, "Na–Sn": 3.18}, "neighbours": {"Na1": "8 Sn (2 at 3.18, 2 at 3.33 and 4 at 3.47 Å), 4 Au at 3.24 Å and 2 Na at 3.87 Å", "Na2": "4 Au (1 at 3.06, 2 at 3.24 and 1 at 3.75 Å), 7 Sn at 3.29 to 3.42 Å and 4 Na (1 at 3.87, 1 at 3.89 and 2 at 3.90 Å)", "Au": "3 Sn at 2.73 Å and 6 Na (1 at 3.06, 4 at 3.24 and 1 at 3.75 Å)", "Sn1": "2 Au at 2.73 Å, 2 Sn at 2.97 Å and 6 Na at 3.18 to 3.42 Å", "Sn2": "1 Au at 2.73 Å, 3 Sn at 2.97 Å and 5 Na (1 at 3.33, 2 at 3.35 and 2 at 3.47 Å)"}, "lowest_mixture_of_other_formulas": [{"formula": "Na2AuSn3", "space_group": "P6_3/mmc", "share_of_atoms": 0.667, "formation_energy_eV_per_atom": -0.317, "structure_is_from": "the Materials Project"}, {"formula": "NaAuSn", "space_group": "Pnma", "share_of_atoms": 0.333, "formation_energy_eV_per_atom": -0.386, "structure_is_from": "the Materials Project"}], "energy_above_that_mixture_meV_per_atom": 0}, "structure": {"cell": {"a": 11.301, "b": 4.654, "c": 9.316, "beta": 113.65}, "sites": [["Na", "2a", 0, 0, 0], ["Na", "4i", 0.314, 0, 0.3787], ["Au", "4i", 0.4036, 0, 0.7356], ["Sn", "4i", 0.0137, 0, 0.348], ["Sn", "4i", 0.2524, 0, 0.9018]], "relaxed_in": "r²SCAN", "before_relaxation": {"source": "a calculated one from the Alexandria database", "space_group": "C2/m", "cell": {"a": 11.307, "b": 4.737, "c": 9.419, "beta": 113.62}, "sites": [["Na", "2a", 0, 0, 0], ["Na", "4i", 0.3135, 0, 0.3785], ["Au", "4i", 0.4072, 0, 0.7361], ["Sn", "4i", 0.0127, 0, 0.3479], ["Sn", "4i", 0.2549, 0, 0.9041]]}}, "notes_on_the_results": {"notes": ["The relaxed crystal is itself among the listed phases, one from Alexandria.", "No moments survive from a start with parallel spins."]}, "run_times": {"relaxation_and_ground_state": ["The learned potential PET-MAD, first guess at the structure, which DFT may not use (9 atoms): 12 s on 4 vCPUs (AMD EPYC).", "r²SCAN single point, 2 runs (9 atoms): 8 s (144 k-points, light settings) and 12 s (50 k-points, spin-polarised) on 4 vCPUs (AMD EPYC).", "r²SCAN single point, 2 runs (9 atoms): 6 s (144 k-points, spin-polarised, light settings) and 8 s (480 k-points) on 16 vCPUs.", "r²SCAN relaxation (9 atoms, 192 k-points, 5 steps): 9 s on 16 vCPUs (Intel Xeon).", "r²SCAN single point with band energies (9 atoms, 240 k-points, bands at 298 k-points): 25 s on 16 vCPUs (Intel Xeon).", "r²SCAN single point with density of states (9 atoms, 100 k-points, 800-point k-mesh for the density of states): 7 s on 16 vCPUs (AMD EPYC).", "r²SCAN+SOC single point with density of states (9 atoms, 100 k-points, 800-point k-mesh for the density of states): 22 s on 16 vCPUs (AMD EPYC).", "Together these used 23 vCPU-minutes."]}}